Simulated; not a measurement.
{"formula": "BaIrO3", "space_group": "C2/c", "property": "electric field gradients and quadrupole couplings", "method": {"name": "r²SCAN", "program": "dft", "known_error": "These runs use the DFT code's usual PAW data, as the ground state did."}, "notes": ["The gradients are for atoms at rest. Vzz is the tensor's principal value of largest size. A coupling is the size of eQVzz/h, for the isotope's tabulated quadrupole moment Q (Stone, IAEA, INDC(NDS)-0833, 2021). A site's number counts its element's sites in the structure's order.", "Spin–orbit coupling is left out, which can move the gradients at and beside Ir. In our tests it moved some heavy elements' by next to nothing, and Bi's in Bi₂Se₃ by over half.", "The gradients are those of the magnetic state, whose order, uneven filling of the orbitals or slight distortion can give a site a gradient or an asymmetry that the structure's symmetry forbids. Where it makes a site's atoms differ, the largest is given. An NQR line leaves out the hyperfine field of that order, which would split it.", "The gradient at Ir depends on how its open d shell is filled, which spin–orbit coupling, left out here, can change. In our tests on four salts of Fe with nearly degenerate d orbitals, the splittings were mostly 1.6 to 3 times too large.", "The remaining notes are on the crystal's structure and ground state.", "The measured crystal that matches it was made under high pressure, and may be only metastable at normal pressure.", "A real form can lie above another if it is made at high pressure or temperature. DFT can also misrank two forms, as r²SCAN puts rutile above anatase, and hcp Co above bcc.", "Without a U, r²SCAN can turn an insulating oxide or halide with moments into a metal.", "The magnetic orders were compared without spin–orbit coupling, which is strong on Ir, and can change which is lowest.", "r²SCAN can give a metal moments that are too large, or that the real one lacks, and can choose the wrong order."], "caution": "The crystal's structure or ground state is in some doubt; see the notes after the results.", "values": {"sites": {"Ba1": {"Vzz_1e21_V_per_m2": 7.85, "asymmetry": 0.55, "isotope": "137Ba", "quadrupole_coupling_size_MHz": 44.8, "highest_NQR_line_MHz": 23.5}, "Ba2": {"Vzz_1e21_V_per_m2": 6.24, "asymmetry": 0.76, "isotope": "137Ba", "quadrupole_coupling_size_MHz": 35.6, "highest_NQR_line_MHz": 19.5}, "Ir1": {"Vzz_1e21_V_per_m2": 6.67, "asymmetry": 0.62, "Vzz_axis": "at 43° to its shortest bond (to O)", "isotope": "191Ir", "quadrupole_coupling_size_MHz": 132, "highest_NQR_line_MHz": 69.9}, "Ir2": {"Vzz_1e21_V_per_m2": 3.48, "asymmetry": 0.44, "Vzz_axis": "towards a neighbouring O", "isotope": "191Ir", "quadrupole_coupling_size_MHz": 68.6, "highest_NQR_line_MHz": 35.4}, "O1": {"Vzz_1e21_V_per_m2": -10.3, "asymmetry": 0.45, "isotope": "17O", "quadrupole_coupling_size_MHz": 6.4, "highest_NQR_line_MHz": 1.85}, "O2": {"Vzz_1e21_V_per_m2": 13.0, "asymmetry": 0.02, "isotope": "17O", "quadrupole_coupling_size_MHz": 8.06, "highest_NQR_line_MHz": 2.42}, "O3": {"Vzz_1e21_V_per_m2": 13.0, "asymmetry": 0.02, "isotope": "17O", "quadrupole_coupling_size_MHz": 8.02, "highest_NQR_line_MHz": 2.41}, "O4": {"Vzz_1e21_V_per_m2": 12.7, "asymmetry": 0.08, "isotope": "17O", "quadrupole_coupling_size_MHz": 7.88, "highest_NQR_line_MHz": 2.36}, "O5": {"Vzz_1e21_V_per_m2": -10.3, "asymmetry": 0.37, "isotope": "17O", "quadrupole_coupling_size_MHz": 6.35, "highest_NQR_line_MHz": 1.86}}}, "structure": {"cell": {"a": 5.759, "b": 9.905, "c": 14.414, "beta": 91.91}, "sites": [["Ba", "4e", 0, 0.0038, 0.25], ["Ba", "8f", 0.0097, 0.3336, 0.5937], ["Ir", "4a", 0, 0, 0], ["Ir", "8f", 0.0102, 0.3349, 0.1546], ["O", "4e", 0, 0.4858, 0.25], ["O", "8f", 0.0459, 0.1548, 0.0874], ["O", "8f", 0.2021, 0.0892, 0.9079], ["O", "8f", 0.2196, 0.4097, 0.4429], ["O", "8f", 0.2765, 0.2367, 0.7425]], "relaxed_in": "r²SCAN", "starting_structure": "a measured one from the Crystallography Open Database"}, "ground_state": {"method": "r²SCAN", "program": "dft", "energy_above_hull_meV_per_atom": 36, "magnetic_order": "ferromagnetic"}, "notes_on_the_results": {"notes": ["By Löwdin's projections in the DFT code, Ir1's d orbitals hold 6.93 electrons, and dxy + dx²−y² − (dxz + dyz)/2 − dz² is +0.09, with z along the axis of Vzz; Ir2's d orbitals hold 7.13 electrons, and dxy + dx²−y² − (dxz + dyz)/2 − dz² is −0.01, with z along the axis of Vzz. These counts move charge from anions to cations, so they compare only between sites with like neighbours, and to about 0.03 electron. A positive imbalance makes Vzz more positive, but uneven p orbitals, which aren't counted, often outweigh it.", "The gradient at Ir1 and Ir2 is less sure than the known error says.", "At Ba1, Ba2, O1, O2, O3, O4 and O5, a coarser mesh of k-points may change the gradient by up to a quarter, or by 0.04 × 10²¹ V/m² where it is small.", "The remaining notes are on the crystal's structure and ground state.", "The crystal lies 36 meV per atom above another structure of this formula, one from our own calculations in space group Pnma."]}, "run_times": {"this_property": ["r²SCAN single point with electric field gradients (30 atoms, 252 k-points, spin-polarised): 73 s on 16 vCPUs (Intel Xeon).", "r²SCAN single point with electric field gradients on a coarser k-mesh as a check (30 atoms, 120 k-points, spin-polarised): 84 s on 16 vCPUs (Intel Xeon).", "r²SCAN single point (30 atoms, 256 k-points, spin-polarised): 92 s on 16 vCPUs (AMD EPYC).", "Together these used 66 vCPU-minutes."]}}